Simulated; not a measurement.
{"formula": "Ti2RhIrAs2", "space_group": "Pm", "property": "point defect", "of": {"defect": "interstitial H"}, "method": {"name": "r²SCAN supercell at one k-point, searched from several starting structures in PBEsol, corrected for its size, and set against HSE06's band edges", "program": "VASP 6.6.1, with our DFT code for the band edges and the permittivity, and pydefect 0.10.1 for the correction", "known_error": "Hydrogen's levels were 0.07 eV from measured ones on average in eight semiconductors; formation energies were 0.5 eV off for Schottky and Frenkel pairs, nearly all in halides, and a like calculation of neutral oxygen vacancies was 0.8 eV off."}, "notes": ["H₂ is taken as no richer than at 1000 K and 1 bar, and all else is at 0 K.", "Only its likeliest places were calculated, so a lower one may have been missed. Only the nearest neighbours are listed, so longer bonds may be left out.", "The remaining notes are on the crystal's structure and ground state.", "The gap in r²SCAN is typically 20 to 30% too narrow, by our tests."], "structure": {"cell": {"a": 7.2, "b": 4.158, "c": 13.784, "beta": 100.03}, "sites": [["Ti", "1a", 0, 0, 0], ["Ti", "1a", 0.2481, 0, 0.7498], ["Ti", "1a", 0.4985, 0, 0.5006], ["Ti", "1a", 0.7496, 0, 0.2486], ["Ti", "1b", 0.0017, 0.5, 0.5008], ["Ti", "1b", 0.2491, 0.5, 0.2484], ["Ti", "1b", 0.4999, 0.5, 0.0008], ["Ti", "1b", 0.7517, 0.5, 0.751], ["Rh", "1a", 0.187, 0, 0.5628], ["Rh", "1a", 0.6875, 0, 0.0615], ["Rh", "1a", 0.9373, 0, 0.8132], ["Rh", "1b", 0.1865, 0.5, 0.0616], ["Ir", "1a", 0.4375, 0, 0.3124], ["Ir", "1b", 0.4377, 0.5, 0.813], ["Ir", "1b", 0.688, 0.5, 0.5627], ["Ir", "1b", 0.9373, 0.5, 0.3127], ["As", "1a", 0.1251, 0, 0.3755], ["As", "1a", 0.3745, 0, 0.1239], ["As", "1a", 0.6256, 0, 0.8752], ["As", "1a", 0.8759, 0, 0.6259], ["As", "1b", 0.1239, 0.5, 0.875], ["As", "1b", 0.374, 0.5, 0.625], ["As", "1b", 0.6247, 0.5, 0.375], ["As", "1b", 0.8744, 0.5, 0.1241]], "relaxed_in": "r²SCAN", "starting_structure": "a calculated one from the Open Quantum Materials Database"}, "values": {"host_band_gap_eV": 1.73, "stable_charges": [1, -1], "transition_levels": [{"charges": "+1/-1", "above_valence_band_eV": 1.08, "below_conduction_band_eV": 0.65}], "formation_energy_with_fermi_level_at_valence_band_top_eV": {"+1": 1.12, "0": 2.73, "-1": 3.27}, "formation_energy_with_fermi_level_in_mid_gap_eV": 1.98, "growth_for_these_energies": {"favours_the_defect": "most", "chemical_potentials_from_elements_at_0_K_eV": {"H": -0.71}, "in_equilibrium_with": ["H₂ gas at 1000 K and 1 bar"]}}, "ground_state": {"method": "r²SCAN", "program": "our DFT code", "energy_above_hull_meV_per_atom": 0, "magnetic_order": "none"}, "notes_on_the_results": {"notes": ["Charges from +1 to −1 were calculated, in a supercell of 96 atoms whose images lie 11.0 Å apart. There, at one mean-value k-point, away from Γ, VASP relaxed 14 defect structures with PBEsol, and then, with r²SCAN, the best at each charge that the defect held. A relaxation stops, often at its first step in the second functional, once it is predicted to gain under 4 meV more in the first or 8 meV in the second, and that gain is counted. One that runs out of steps may have up to 50 meV left. The size correction (after Kumagai and Oba) uses a static permittivity of 24.", "Aligned by the mean electrostatic potential, HSE06's valence-band top lies 0.23 eV below r²SCAN's, and its conduction-band bottom 0.38 eV above r²SCAN's, whose gap is 1.12 eV with the supercell's settings. These values leave out spin–orbit coupling, which narrows the ground state's gap by 0.10 eV. Unless it is said below, a deep level stays put while those edges move, so its depth changes by that edge's shift.", "The level (+1/−1) takes more than one electron at once (negative U), and there the charge 0 lies 0.53 eV higher.", "At a charge of +1, it has 1 Ir at 1.63 Å. At a charge of −1, it has 1 Ti at 1.85 Å."]}, "run_times": {"this_property": ["Our DFT code, r²SCAN single point (24 atoms, 30 k-points): 29 s on 4 vCPUs (AMD EPYC).", "Our DFT code, HSE06 single point with band energies (24 atoms, 40 k-points, bands at 4 k-points): 4.5 min on 32 vCPUs (AMD EPYC).", "Our DFT code, r²SCAN single point with band energies (24 atoms, 48 k-points, bands at 4 k-points): 16 s on 16 vCPUs (AMD EPYC).", "Our DFT code, r²SCAN DFPT Γ-point phonons, permittivity and Born charges with their ground state (24 atoms, 70 k-points, further k-points of its own for the field's response): 5.5 min on 16 vCPUs (AMD EPYC).", "pydefect, finite-size charge corrections, 14 runs: 2 to 3 s each on 4 vCPUs (Intel Xeon), summing to 33 s.", "Its runs, timed or not, include those on the perfect crystal, and any on an element, but not those behind its hull of competing phases."]}}